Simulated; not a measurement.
{"formula": "BiSc(BO3)2", "space_group": "R-3", "property": "band gap under pressure", "method": {"name": "r²SCAN, from cells of slightly less and more volume with the shape and atoms relaxed, at 0 K", "program": "dft", "known_error": "In our tests of r²SCAN on nine mostly stiff crystals without moments, the gap's dE/d ln V was on average 1.0 eV from the measured one and its dE/dP 7 meV per GPa, though a soft crystal's error per GPa can be many times that."}, "notes": ["The slopes leave out spin–orbit coupling, which can change them.", "The remaining notes are on the crystal's structure and ground state.", "With spin–orbit coupling a gap in r²SCAN is usually too narrow, so it needn't be nearer the real one than the gap without."], "caution": "Some of these results are doubtful; see the notes after them.", "structure": {"cell": {"a": 4.949, "c": 16.133}, "sites": [["Bi", "3a", 0, 0, 0], ["Sc", "3b", 0, 0, 0.5], ["B", "6c", 0, 0, 0.2438], ["O", "18f", 0.0341, 0.2937, 0.2448]], "relaxed_in": "r²SCAN", "starting_structure": "a calculated one, made by putting other elements into a structure from the Materials Project or the Crystallography Open Database and relaxing it with the learned potential PET-OMat"}, "values": {"gap_slope_with_pressure_meV_per_GPa": null, "gap_slope_with_log_volume_eV": null, "least_direct_gap_slope_with_log_volume_eV": null, "hydrostatic_bulk_modulus_GPa": 144}, "ground_state": {"method": "r²SCAN", "program": "dft", "energy_above_hull_meV_per_atom": 0, "band_gap_eV": 4.19, "band_gap_with_spin_orbit_eV": 3.4, "magnetic_order": "none"}, "notes_on_the_results": {"notes": ["With 2% less and more volume (steps of 0.02 in ln V), and the shape and atoms relaxed, the pressure changes by +2.99 and −2.76 GPa, which is a bulk modulus of 144 GPa. Each 1% of volume changes a by 0.18% and c by 0.64%.", "The r²SCAN gap changes by +54 meV when squeezed and by −63 meV when stretched. Those make no single slope. The squeezed side alone gives a dE/d ln V of −2.70 eV and the stretched side −3.16, and neither counts as a result.", "The least direct gap changes by +52 meV when squeezed and by −61 meV when stretched. Those make no single slope. The squeezed side alone gives a dE/d ln V of −2.58 eV and the stretched side −3.04, and neither counts as a result.", "The remaining notes are on the crystal's structure and ground state.", "Without spin–orbit coupling, a wide gap in r²SCAN of an oxide of Bi is typically within about 10% of the measured edge of absorption."]}, "run_times": {"this_property": ["r²SCAN relaxation in a fixed cell, 5 runs (10 atoms, 432 k-points): from 6 s (2 steps) to 12 s (4 steps) on 16 vCPUs (AMD EPYC), summing to 43 s.", "r²SCAN single point with band energies, 3 runs (10 atoms, bands at 54 k-points): from 9 s (98 k-points) to 10 s (81 k-points) on 4 vCPUs (AMD EPYC), summing to 28 s.", "Together these used 13 vCPU-minutes."]}}